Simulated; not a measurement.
{"formula": "Ba3Tb2O5Cl2", "space_group": "I4/mmm", "property": "effective masses", "method": {"name": "r²SCAN without spin–orbit coupling or phonons, as the bare bands' conductivity masses, averaged over each edge's carriers at 300 K", "program": "Our DFT code and BoltzTraP2 26.3.1", "known_error": "We have no test with 4f electrons in the core, and in our tests against HSE06 with spin–orbit coupling, r²SCAN's mean masses were 8% off for the electrons of 12 semiconductors and 13% off for the holes of nine, which were mostly too light."}, "notes": ["A carrier's mass is the harmonic mean over directions.", "The distance to the next band is the least at one k-point, among the states within 0.1 eV of the edge.", "Real 4f levels, which are left out, can lie within the gap, and then take the place of a band edge.", "Values are capped at 50 mₑ. A heavier mass is only rough, and the interpolation's noise can make it far too light.", "Coordinates of k are in the reciprocal axes of the conventional cell.", "The remaining notes are on the crystal's structure and ground state.", "Tb is calculated as trivalent, with its 4f electrons held in the core, so their moment and levels are left out. Its PAW file is pslibrary's, regenerated with an added f projector that was set by agreement with VASP.", "Tb's filled 4f level can really lie above the anions' bands, and narrow the gap greatly.", "The gap in r²SCAN is usually too narrow, unless a real 4f level lies inside it."], "structure": {"cell": {"a": 4.444, "c": 24.975}, "sites": [["Ba", "2a", 0, 0, 0], ["Ba", "4e", 0, 0, 0.162], ["Tb", "4e", 0, 0, 0.4141], ["O", "2b", 0, 0, 0.5], ["O", "8g", 0, 0.5, 0.0975], ["Cl", "4e", 0, 0, 0.2944]], "relaxed_in": "r²SCAN", "starting_structure": "a calculated one from the Open Quantum Materials Database"}, "values": {"electron_mass_mₑ": 0.7, "electron_masses_by_direction_mₑ": {"in the ab plane": 0.55, "along c": 1.5}, "electron_density_of_states_mass_mₑ": 0.72, "effective_density_of_conduction_states_at_300_K_per_cm3": 1.5e+19, "conduction_bottom_at": "zone-boundary point k = (0, 0, 1)", "distance_to_the_next_conduction_band_eV": 0.3, "hole_mass_mₑ": 1.3, "hole_masses_by_direction_mₑ": {"in the ab plane": 0.87, "along c": "over 50"}, "hole_density_of_states_mass_mₑ": 3.8, "effective_density_of_valence_states_at_300_K_per_cm3": 1.9e+20, "valence_top_at": "Γ", "distance_to_the_next_valence_band_eV": 0.0}, "ground_state": {"method": "r²SCAN", "program": "our DFT code", "energy_above_hull_meV_per_atom": 6, "magnetic_order_without_4f_moments": "none"}, "notes_on_the_results": {"notes": ["The valence band comes within 0.02 eV of its top at the zone-boundary point k = (0, 0, 1) too.", "Holes, whose edge lies at Γ: 0.87 mₑ in the ab plane and 120 along c, with a harmonic mean of 1.29. Their band comes within 0.02 eV of that edge at the zone-boundary point k = (0, 0, 1), where the gap counts as direct. Their density-of-states mass, with all bands and valleys, is 3.82 mₑ. Two bands meet at the edge."]}, "run_times": {"this_property": ["Our DFT code, r²SCAN single point with band energies, 2 runs (12 atoms, 49 k-points): 7 s (bands at 1 k-point) and 12 s (bands at 30 k-points) on 4 vCPUs (AMD EPYC).", "Our DFT code, r²SCAN single point with band energies, 5 runs (12 atoms, 49 k-points): from 10 s (bands at 133 k-points) to 23 s (bands at 320 k-points) on 16 vCPUs (AMD EPYC), summing to 79 s.", "BoltzTraP2, band interpolation and Boltzmann transport (12 atoms, 6 bands, 428 irreducible k-points): 12 s on 4 vCPUs (AMD EPYC).", "Together these used 23 vCPU-minutes."]}}